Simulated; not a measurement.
{"formula": "Mg2GeO4", "space_group": "Pnma", "property": "point defect", "of": {"defect": "Cl on O's site", "site": ["O", "8d", 0.1647, 0.521, 0.2661]}, "method": {"name": "HSE06 supercell at one k-point, with the atoms held where r²SCAN left them after a search in PBEsol, and corrected for its size", "program": "VASP 6.6.1, with our DFT code for the band gap and the permittivities, and pydefect 0.10.1 for the correction", "known_error": "Twenty donors' levels were 0.13 eV from measured ones on average, but the eight deeper than 0.1 eV were 0.3 off and the worst 1.2."}, "notes": ["Charges from +1 to −1 were calculated, in a supercell of 112 atoms whose images lie 11.5 Å apart. There, at one mean-value k-point, away from Γ, VASP relaxed twelve defect structures with PBEsol, and then, with r²SCAN, the best at each charge that the defect held. A relaxation stops, often at its first step in the second functional, once it is predicted to gain under 4 meV more in the first or 8 meV in the second, and that gain is counted. One that runs out of steps may have up to 50 meV left. The size correction (after Kumagai and Oba) uses a static permittivity of 7.4 to 7.7 by axis. Of three sites it is on the one that is lowest at a charge of +1, by 0.31 and 1.62 eV in PBEsol. Its other charges were started only there, and on another site its levels may differ.", "Only the nearest neighbours are listed, so longer bonds may be left out.", "The remaining notes are on the crystal's structure and ground state.", "A real form can lie above another if it is made at high pressure or temperature. DFT can also misrank two forms, as r²SCAN puts rutile above anatase, and hcp Co above bcc.", "The gap in r²SCAN is typically 20 to 30% too narrow, by our tests."], "caution": "Some of these results are doubtful; see the notes after them.", "structure": {"cell": {"a": 10.292, "b": 6.023, "c": 4.913}, "sites": [["Mg", "4a", 0, 0, 0], ["Mg", "4c", 0.2243, 0.25, 0.4928], ["Ge", "4c", 0.4053, 0.25, 0.9356], ["O", "4c", 0.06, 0.25, 0.7292], ["O", "4c", 0.4082, 0.25, 0.2883], ["O", "8d", 0.1647, 0.521, 0.2661]], "relaxed_in": "r²SCAN", "starting_structure": "a calculated one from the Materials Project"}, "values": {"host_band_gap_eV": 5.47, "stable_charges": [1, -1], "transition_levels": [{"charges": "+1/-1", "above_valence_band_eV": 4.52, "below_conduction_band_eV": 0.96}]}, "ground_state": {"method": "r²SCAN", "program": "our DFT code", "energy_above_hull_meV_per_atom": 18, "magnetic_order": "none"}, "notes_on_the_results": {"notes": ["VASP then ran HSE06 on three of the defect's structures and on the perfect cell, with the atoms held. Those are the states that were stable in r²SCAN or might become so, and the hybrid hasn't tested any other charge. The valence-band top is the perfect cell's highest level, moved by r²SCAN's step from its k-point to the true top, and the gap of 5.5 eV is HSE06's by our DFT code.", "As the Fermi level rises through the gap, the defect's charge goes from +1 to −1. (+1/−1) lies 4.52 eV above the valence-band top and 0.96 eV below the conduction-band bottom. It takes more than one electron at once (negative U), and there the charge 0 lies 0.19 eV higher.", "Counting from the valence-band top, the study from r²SCAN's energies, in the same gap, has (+1/−1) at 4.51 eV.", "At a charge of +1, it has 1 Ge at 2.24 Å and 3 Mg at 2.37 to 2.48 Å, where O had 1 Ge at 1.76 Å and 3 Mg at 2.07 to 2.24 Å. At a charge of −1, it has 3 Mg at 2.30 to 2.41 Å and 1 Ge at 2.80 Å, where O had 1 Ge at 1.76 Å and 3 Mg at 2.07 to 2.24 Å, and one Ge atom has moved 0.9 Å away from the defect's site.", "HSE06 often makes so wide a gap too narrow, by a few tenths of an eV or, in the widest, by over 2 eV, so levels may lie further from one edge or both than is given, and one just inside the true gap may be missed.", "The remaining notes are on the crystal's structure and ground state.", "The crystal lies 18 meV per atom above another structure of this formula, a measured one (COD 9010486) in space group Fd-3m."]}, "run_times": {"this_property": ["Our DFT code, r²SCAN single point (28 atoms, 36 k-points): 12 s on 4 vCPUs (AMD EPYC).", "Our DFT code, HSE06 single point (28 atoms, 16 k-points): 42 s on 16 vCPUs (AMD EPYC).", "Our DFT code, r²SCAN single point with band energies (28 atoms, 64 k-points, bands at 4 k-points): 22 s on 4 vCPUs (AMD EPYC).", "Our DFT code, r²SCAN DFPT Γ-point phonons, permittivity and Born charges with their ground state (28 atoms, 36 k-points, further k-points of its own for the field's response): 74 s on 16 vCPUs (AMD EPYC).", "pydefect, finite-size charge corrections, 13 runs: 2 to 3 s each on 4 vCPUs, summing to 29 s.", "Its runs, timed or not, include those on the perfect crystal, and the semilocal search for the defect's structures."]}}